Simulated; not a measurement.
{"formula": "K2Cd2Te2Se", "space_group": "C2/m", "property": "effective masses", "method": {"name": "r²SCAN+rVV10 without spin–orbit coupling or phonons, as the bare bands' conductivity masses, averaged over each edge's carriers at 300 K", "program": "The DFT code and BoltzTraP2 26.3.1", "known_error": "In our tests against HSE06 with spin–orbit coupling, r²SCAN's mean masses were 8% off for the electrons of 12 semiconductors and 13% off for the holes of nine, which were mostly too light."}, "notes": ["A carrier's mass is the harmonic mean over directions.", "The distance to the next band is the least at one k-point, among the states within 0.1 eV of the edge.", "Spin–orbit coupling on its heavy atoms can change the masses markedly.", "The remaining notes are on the crystal's structure and ground state.", "The gap in r²SCAN+rVV10 is typically 20 to 30% too narrow, by our tests.", "With spin–orbit coupling a gap in r²SCAN+rVV10 is usually too narrow, so it needn't be nearer the real one than the gap without."], "structure": {"cell": {"a": 14.835, "b": 4.559, "c": 8.277, "beta": 121.91}, "sites": [["K", "4i", 0.4388, 0, 0.6846], ["Cd", "4i", 0.194, 0, 0.0798], ["Te", "4i", 0.1823, 0, 0.7143], ["Se", "2a", 0, 0, 0]], "relaxed_in": "r²SCAN+rVV10", "starting_structure": "a calculated one from the Alexandria database"}, "values": {"electron_mass_mₑ": 0.26, "electron_masses_by_direction_mₑ": {"along b": 0.2, "at 8° from the normal to the bc plane": 0.23, "at 8° from c": 0.43}, "electron_density_of_states_mass_mₑ": 0.3, "effective_density_of_conduction_states_at_300_K_per_cm3": 4.1e+18, "conduction_bottom_at": "Γ", "distance_to_the_next_conduction_band_eV": 0.87, "hole_mass_mₑ": 0.96, "hole_masses_by_direction_mₑ": {"along b": 0.38, "at 26° from the normal to the ab plane": 3.0, "at 6° from [10−1]": 6.1}, "hole_density_of_states_mass_mₑ": 2.7, "effective_density_of_valence_states_at_300_K_per_cm3": 1.1e+20, "valence_top_at": "Γ", "distance_to_the_next_valence_band_eV": 0.0}, "ground_state": {"method": "r²SCAN+rVV10", "program": "dft", "energy_above_hull_meV_per_atom": 19, "magnetic_order": "none"}, "run_times": {"this_property": ["r²SCAN+rVV10 single point with band energies, 2 runs (7 atoms, 45 k-points): 15 s (bands at 1 k-point) and 32 s (bands at 64 k-points) on 4 vCPUs (Intel Xeon).", "r²SCAN+rVV10 single point with band energies, 5 runs (7 atoms, 45 k-points): from 5 s (bands at 255 k-points) to 33 s (bands at 296 k-points) on 16 vCPUs, summing to 72 s.", "BoltzTraP2, band interpolation and Boltzmann transport (7 atoms, 4 bands, 683 irreducible k-points): 32 s on 4 vCPUs (AMD EPYC).", "Together these used 24 vCPU-minutes."]}}